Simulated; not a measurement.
{"formula": "CuAuIn2S4", "space_group": "Fmm2", "property": "self-trapping of a carrier as a small polaron", "of": {"carrier": "electron"}, "method": {"name": "r²SCAN supercell at one k-point, searched from several distortions in PBEsol, with the carrier's self-interaction avoided by taking its energy from an orbital of the distorted, neutral cell and its forces from a run with a twentieth of it", "program": "VASP 6.6.1, with our DFT code for the permittivities", "known_error": "In 34 cases in oxides and halides, of which only three were free holes, it agreed with measurement on whether a carrier traps itself."}, "notes": ["A starting distortion around a single atom was calculated for In, and for no other element.", "Only a few of the crystal's bonds and sites were distorted, so a trap elsewhere isn't ruled out.", "The values leave out spin–orbit coupling.", "The remaining notes are on the crystal's structure and ground state.", "r²SCAN puts Cu's and Ag's filled d levels too high, so such a compound's gap is typically 0.6 to 1.1 eV too narrow, and can close."], "structure": {"cell": {"a": 7.994, "b": 7.987, "c": 11.441}, "sites": [["Cu", "4a", 0, 0, 0], ["Au", "4a", 0, 0, 0.4008], ["In", "8b", 0.25, 0.25, 0.2263], ["S", "8c", 0, 0.2469, 0.0972], ["S", "8d", 0.2151, 0, 0.8612]], "relaxed_in": "r²SCAN", "starting_structure": "a calculated one from the Alexandria database"}, "values": {"trapping_energy_eV": 0.0}, "ground_state": {"method": "r²SCAN", "program": "our DFT code", "energy_above_hull_meV_per_atom": 51, "magnetic_order": "none"}, "notes_on_the_results": {"notes": ["The supercell has 48 atoms, and its images lie 10.6 Å apart. In that cell, at one mean-value k-point, away from Γ, VASP relaxed two starting distortions with PBEsol, in which none bound the electron, and then the likeliest of them with r²SCAN. In r²SCAN, at that k-point, the undistorted cell's lowest empty orbital is 51% on S, 35% on In, 8% on Au and 7% on Cu, counting only what lies within spheres about the atoms, which would miss much of it if it is s-like.", "No self-trapped electron was found. From the likeliest starting structure it spread too far to count as localised in both functionals, even when the forces that it exerts on the atoms were artificially increased. So the trapping energy is given as 0. A large polaron, wider than the cell, isn't ruled out."]}, "run_times": {"this_property": ["Our DFT code, r²SCAN single point (8 atoms, 4×4×4 k-mesh): 11 s on 4 vCPUs (Intel Xeon).", "Our DFT code, r²SCAN DFPT Γ-point phonons, permittivity and Born charges with their ground state (8 atoms, 128 k-points, 432-point k-mesh for the density and further k-points of its own for the field's response): 2.1 min on 16 vCPUs (Intel Xeon).", "pydefect, finite-size charge corrections: 3 s on 4 vCPUs (AMD EPYC)."]}}